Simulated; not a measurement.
{"material": "amorphous HfO₂", "defect": "interstitial B", "method": "These results are calculated by density functional theory, in the hybrid HSE06 unless a key names another functional. The film is modelled by 6 periodic cells, with no surface, which were chosen from 12 for a low energy and a wide gap. First the learned potential PET-MAD-S 1.6 quenched them from the melt at about 70 K/ps, with springs to keep hot anions from pairing. r²SCAN then aged each by keeping whichever of over 100 local disturbances lowered it, and r²SCAN+rVV10 relaxed it to zero stress. Plain r²SCAN then relaxed its atoms once more. Each site is a random hollow of a cell. The film only relaxes about the defect, and isn't melted or annealed with it, so an impurity that was there during growth may be bonded otherwise. The search can move the defect by a bond or more, and to another place at each charge. Our plane-wave PAW DFT code relaxed each charge at fixed volume and spin, first in r²SCAN (500 eV) from distorted starts and from the neighbouring charges' structures, and then in HSE06 (450 eV) from the best of those, at Γ. Spin–orbit coupling and zero-point motion are left out. Charged cells have Kumagai and Oba's correction, and vertical levels that of Gake et al., both in our own code, with the film's dielectric constants from perturbation theory in r²SCAN, at Γ in one to three of its cells.", "known_error": "In our tests, mostly on vacancies, H and main-group guests in oxides and nitrides, a site's thermodynamic level in HSE06 moved by 0.05 eV in VASP at the same structures (root mean square), by 0.2 in a cell four times as large, and by 0.2 with 60% more starts, which moved a mean of six sites by 0.1. Most hardly moved, and a few by 1 eV or more. Those starts moved HSE06's vertical levels by 0.4 eV, and formation energies in both HSE06 and r²SCAN by 0.2, apart from two sites in Si₃N₄. Where we compared them, HSE06's gaps of such cells lay from about 1.5 eV under measured ones (SiO₂ and AlN) to about 1 over (Nb₂O₅), so whether a level near an edge is in a real film's gap isn't settled.", "check_against_measurements": "In HSE06, eleven vertical levels in amorphous oxides were 0.9 eV from measured absorption, photoemission and detrapping energies (root mean square), which misses our bar of 0.6, though an absorption also has the attraction that these leave out. The error in a change was 1.2 eV, against 2.1 for predicting none. HSE06's thermodynamic levels in two silicate glasses failed against redox potentials in melts: under 80% of pairs were in order, and changes were worse than predicting none. A melt compensates each charge and these cells don't, and the errors follow the defect's charge, by about 1 eV for each unit.", "definitions": "A level is the Fermi level at which two relaxed charges are equal in energy, whatever barrier lies between them. A vertical level keeps the atoms of its first charge, and has no attraction between electron and hole. Each method's edges are its own highest filled and lowest empty levels of the same cell with nothing added. They can be tail states, and they and the film's own traps can lie on the miscoordinated atoms that a fast quench leaves. U is the level at which a charge gains an electron less that at which it loses one. It is given only at sites where every carrier is on or beside the defect, and the spin on the B changes in both steps with no bond between anions made or broken, so its mean needn't be the difference of the mean levels. A carrier counts as spread if under about half of it lies in a sphere of 15 atoms' volume. So small a cell can't hold a shallow, hydrogen-like state. A state with no unpaired electron is spin-restricted. Each method has its own state of each charge, which is the lowest that it found, except that one with a spread carrier has to be 0.7 eV lower to count, and one with a carrier trapped elsewhere 0.5 eV. Charges that weren't tried can be lower, as the film itself can trap further carriers. A bond is any contact within 0.45 Å of the covalent radii's sum that no third atom bridges at over 80°. Formation energies have the Fermi level at the method's own valence edge, and exchange atoms with α-rhombohedral B. They leave out what the glass itself gained, where undoing the defect shows a gain. If the B held all the change, its formal valence would be the charge. An atom's spin or share is that in its Voronoi cell.", "charges_tried": ["+3", "+2", "+1"], "site": "1 of 6", "place_angstrom": [9.86, 1.83, 7.35], "the_host_cells_atoms_by_number_of_bonds_in_r2scan": {"Hf": {"6": 14, "7": 14, "8": 8}, "O": {"2": 1, "3": 41, "4": 29, "5": 1}}, "structure_before_relaxing_made_from_the_r2scan_host": {"lattice_angstrom": [[10.566, 0.143, -0.157], [0.142, 10.863, -0.103], [-0.16, -0.101, 11.085]], "positions_angstrom": {"Hf1": [2.83, 9.88, 4.2], "Hf2": [1.1, 7.46, 5.82], "Hf3": [1.39, 3.92, 6.67], "Hf4": [3.85, 0.9, 6.82], "Hf5": [7.63, 8.93, 0.02], "Hf6": [0.51, 0.97, 2.54], "Hf7": [5.43, 5.91, 0.82], "Hf8": [6.88, 2.79, 9.57], "Hf9": [0.2, 3.37, 9.79], "Hf10": [7.76, 5.95, 9.0], "Hf11": [4.7, 8.28, 9.58], "Hf12": [6.27, 1.46, 5.02], "Hf13": [2.4, 4.17, 1.29], "Hf14": [4.3, 10.54, 1.34], "Hf15": [9.91, 8.02, 3.05], "Hf16": [9.15, 10.54, 5.29], "Hf17": [3.37, 2.3, 9.87], "Hf18": [4.66, 7.24, 6.59], "Hf19": [7.89, 0.35, 2.36], "Hf20": [9.37, 0.56, 10.02], "Hf21": [6.86, 10.21, 8.13], "Hf22": [10.09, 8.23, 8.78], "Hf23": [8.76, 3.55, 6.16], "Hf24": [6.33, 8.5, 3.11], "Hf25": [0.06, 4.59, 3.46], "Hf26": [2.98, 2.38, 4.25], "Hf27": [1.3, 10.69, 7.79], "Hf28": [5.25, 2.62, 1.64], "Hf29": [8.43, 3.65, 1.19], "Hf30": [0.07, 6.25, 0.44], "Hf31": [7.87, 7.48, 5.91], "Hf32": [2.57, 5.91, 9.0], "Hf33": [5.49, 4.24, 6.86], "Hf34": [1.37, 9.25, 11.39], "Hf35": [6.95, 5.21, 3.91], "Hf36": [3.57, 5.76, 3.68], "O37": [3.37, 9.23, 10.92], "O38": [9.57, 8.49, 5.09], "O39": [4.22, 0.54, 4.81], "O40": [8.63, 4.25, 3.15], "O41": [2.27, 2.12, 6.36], "O42": [9.65, 5.28, 9.69], "O43": [1.65, 5.54, 2.61], "O44": [7.63, 1.1, 8.89], "O45": [7.4, 4.0, 7.93], "O46": [3.64, 5.94, 1.58], "O47": [0.39, 12.24, 8.94], "O48": [6.81, 3.52, 5.24], "O49": [5.11, 5.43, 5.17], "O50": [10.19, 3.73, 7.6], "O51": [8.99, 2.66, 10.37], "O52": [10.46, 3.65, 5.08], "O53": [4.62, 2.68, 5.79], "O54": [3.1, 7.26, 5.18], "O55": [4.35, 1.15, 11.2], "O56": [5.33, 8.9, 7.7], "O57": [0.48, 11.11, 0.58], "O58": [2.15, -0.59, 2.12], "O59": [1.9, 2.61, -0.04], "O60": [2.14, 3.74, 8.69], "O61": [1.23, 8.68, 4.12], "O62": [7.28, 10.46, 4.15], "O63": [7.04, 4.73, 10.56], "O64": [3.84, 1.41, 2.5], "O65": [6.16, 7.8, 1.01], "O66": [2.97, 0.69, 8.67], "O67": [1.38, 2.88, 2.81], "O68": [6.01, 9.84, 10.01], "O69": [10.43, 4.32, 0.96], "O70": [8.49, 10.78, 0.35], "O71": [8.93, 7.05, 7.67], "O72": [0.64, 8.7, 7.35], "O73": [0.51, 8.13, 1.46], "O74": [8.61, 9.6, 9.19], "O75": [5.5, 6.5, 3.01], "O76": [8.98, 7.48, 10.52], "O77": [10.68, 6.4, 4.44], "O78": [6.57, 1.85, 3.04], "O79": [4.28, 3.85, 0.23], "O80": [2.4, 4.37, 4.91], "O81": [1.57, 5.08, 10.73], "O82": [3.95, 5.31, 7.51], "O83": [3.97, 3.81, 2.96], "O84": [7.83, 7.12, 3.82], "O85": [8.25, 5.44, 5.61], "O86": [5.99, 8.08, 5.23], "O87": [9.84, 10.76, 3.3], "O88": [0.06, 11.17, 6.43], "O89": [6.11, -0.6, 1.78], "O90": [9.62, 6.34, 2.04], "O91": [6.39, 6.3, 7.3], "O92": [4.21, 6.37, 10.19], "O93": [3.28, 7.69, 8.19], "O94": [6.61, 7.43, 9.67], "O95": [6.91, 2.36, 0.45], "O96": [5.85, 0.65, 6.95], "O97": [9.22, 1.97, 2.02], "O98": [1.09, 7.4, 10.07], "O99": [8.2, 1.56, 5.74], "O100": [6.47, 4.42, 1.95], "O101": [8.0, 9.49, 6.66], "O102": [0.52, 9.84, 9.56], "O103": [8.29, 8.94, 2.13], "O104": [1.32, 5.94, 7.26], "O105": [1.69, 0.76, 4.18], "O106": [2.78, 10.13, 6.31], "O107": [4.37, 9.18, 3.05], "O108": [5.03, 2.86, 8.65], "B109": [9.86, 1.83, 7.35]}}, "gap_in_hse06_ev": 5.63, "gap_in_r2scan_ev": 4.49, "levels": [{"charges": "+3/+2", "above_valence_edge_in_hse06_ev": 4.67, "below_conduction_edge_in_hse06_ev": 0.96, "above_valence_edge_in_r2scan_ev": 3.81}, {"charges": "+2/+1", "above_valence_edge_in_hse06_ev": 4.02, "below_conduction_edge_in_hse06_ev": 1.62, "above_valence_edge_in_r2scan_ev": 3.26}, {"charges": "+3/+1", "above_valence_edge_in_hse06_ev": 4.34, "below_conduction_edge_in_hse06_ev": 1.29, "above_valence_edge_in_r2scan_ev": 3.53}], "vertical_levels": [{"from_charge": "+2", "to_charge": "+3", "above_valence_edge_in_hse06_ev": 2.56, "below_conduction_edge_in_hse06_ev": 3.08}, {"from_charge": "+1", "to_charge": "+2", "above_valence_edge_in_hse06_ev": 1.64, "below_conduction_edge_in_hse06_ev": 3.99}], "u_by_charge_in_hse06_ev": {"+2": -0.65}, "states_in_hse06": [{"charge": "+3", "unpaired_electrons": 0, "lowest_of_the_charges_tried_at_fermi_levels": "below 4.34 eV", "formation_energy_in_r2scan_ev": -7.71, "correction_included_in_hse06_ev": 1.07, "bonds_of_the_added_B": "O at 1.35, O at 1.37, O at 1.39 Å", "other_minima": [{"uncorrected_energy_over_this_in_hse06_ev": 0.09, "unpaired_electrons": 0}], "unpaired_electrons_tried_in_either_method": [0], "starts": {"HSE06": 2, "r²SCAN": 9}, "largest_force_ev_per_angstrom": 0.04, "relaxed_positions_of_atoms_that_moved_over_0.15_angstrom": {"Hf3": [1.6, 4.05, 6.66], "Hf9": [0.22, 3.45, 10.02], "Hf20": [9.32, 0.47, 10.12], "Hf23": [8.65, 3.66, 6.06], "Hf27": [1.5, 10.45, 7.89], "Hf31": [7.92, 7.61, 5.83], "O42": [9.75, 5.3, 9.51], "O50": [10.08, 3.12, 7.56], "O52": [10.5, 3.92, 5.24], "O60": [1.99, 3.74, 8.76], "O71": [8.77, 7.11, 7.66], "O82": [3.65, 5.12, 7.39], "O85": [8.1, 5.55, 5.64], "O88": [-0.01, 11.47, 6.83], "O91": [6.12, 6.15, 7.5], "O104": [1.16, 6.0, 7.3], "B109": [10.42, 1.82, 7.66]}}, {"charge": "+2", "unpaired_electrons": 1, "carriers": "on or beside the defect", "formation_energy_in_r2scan_ev": -3.91, "correction_included_in_hse06_ev": 0.52, "bonds_of_the_added_B": "O at 1.43, O at 1.43, O at 1.46 Å", "atoms_with_most_spin": [{"atom": "B109", "spin": 0.47}, {"atom": "Hf20", "spin": 0.17, "from_the_added_atom_angstrom": 2.6, "bonds": "O at 2.02, O at 2.12, O at 2.13, O at 2.16, O at 2.17, O at 2.25, O at 2.27 Å"}], "unpaired_electrons_tried_in_either_method": [1], "starts": {"HSE06": 1, "r²SCAN": 16}, "largest_force_ev_per_angstrom": 0.02, "relaxed_positions_of_atoms_that_moved_over_0.15_angstrom": {"Hf9": [0.23, 3.44, 9.99], "Hf27": [1.5, 10.49, 7.86], "O42": [9.74, 5.29, 9.52], "O44": [7.44, 1.03, 9.05], "O47": [0.63, 12.22, 9.0], "O50": [10.14, 3.12, 7.59], "O52": [10.46, 3.86, 5.21], "O82": [3.77, 5.22, 7.43], "O88": [-0.01, 11.41, 6.86], "O91": [6.23, 6.19, 7.43], "B109": [10.19, 1.71, 7.83]}}, {"charge": "+1", "unpaired_electrons": 0, "carriers": "on or beside the defect", "lowest_of_the_charges_tried_at_fermi_levels": "above 4.34 eV", "formation_energy_in_r2scan_ev": -0.64, "correction_included_in_hse06_ev": 0.19, "bonds_of_the_added_B": "O at 1.41, O at 1.42, Hf at 2.41 Å", "other_minima": [{"uncorrected_energy_over_this_in_hse06_ev": 0.75, "unpaired_electrons": 2, "carriers": "some trapped elsewhere in the film"}], "unpaired_electrons_tried_in_either_method": [0, 2], "starts": {"HSE06": 2, "r²SCAN": 30}, "largest_force_ev_per_angstrom": 0.016, "relaxed_positions_of_atoms_that_moved_over_0.15_angstrom": {"Hf9": [0.16, 3.59, 9.8], "Hf23": [8.8, 3.42, 6.24], "Hf27": [1.44, 10.5, 7.82], "O42": [9.57, 5.44, 9.82], "O47": [0.27, 12.29, 8.61], "O50": [10.22, 4.13, 7.68], "O73": [0.64, 8.11, 1.58], "O76": [9.17, 7.75, 10.68], "O88": [-0.11, 11.17, 6.68], "O99": [8.22, 1.51, 5.46], "B109": [9.99, 1.64, 7.34]}}]}